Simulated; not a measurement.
{"title": "A matched pair for the selective deposition of Mo: MoCl₅, with BuPO₃H₂ as the inhibitor, on Mo(110) and on AlN", "precursor": "MoCl₅ [molybdenum pentachloride]", "inhibitor": "BuPO₃H₂ [butylphosphonic acid]", "co-reactant": "H₂ [hydrogen]", "series": ["Selective deposition: MoCl₅ [molybdenum pentachloride], after each inhibitor, on two surfaces. The first is bare Mo(110), and the second is AlN(0001), with NH₂ on three in four of the top Al atoms and NH₃ on the rest", "Selective deposition: MoCl₅ [molybdenum pentachloride], after BuPO₃H₂ [butylphosphonic acid], on two surfaces. The first is bare Mo(110), and the second is each member in turn"], "method": "Plane-wave PAW DFT, on periodic slabs. Learned potentials quenched any glass and proposed the poses and paths, and r²SCAN+rVV10 refined the lowest, so it gives the structures, bond lengths and charges. The other functionals' energies are single points on those structures, with hybrids only where the slab has a gap. A lower pose or path may exist, and only a few sorts of first reaction were searched. On a layer those were up to three sorts at what is left of the surface, and one attack on the inhibitor.", "known_errors": "Such calculations failed our test of whether they predict a measured selectivity. A kinetic rule, which we fixed beforehand, turned their energies into a call of growth on one surface, on the other, or with no selectivity. It was right for 22 of 50 published cases (44%), where always saying “no selectivity” is right for 25. Of the 25 selective cases it got 6 and had 3 backwards, and it called 9 of the other 25 selective. Where all the functionals agreed it was right for 19 of 38. On 24 further cases it got 11, as does that same guess. This tests the slabs, the energies and that rule together, and says nothing of any one energy's accuracy. The simpler comparisons of rates that are given here weren't tested themselves, and neither they nor the methods' agreement should be read as a forecast of whether or where a film grows. Each surface is one small, ideal patch, which is taken to stay as it is. A rate is that of the most reactive site that was found, however scarce, so a face with few such sites can seem as reactive as one with many. Steps, grain boundaries, dirt, later reactions, the precursor's decomposition in the gas and the growth of nuclei are left out, so a ratio of first steps' rates isn't a film's selectivity. This method's transition states missed our check against measurements: r²SCAN+rVV10 put 18 of 19, mostly of small molecules on silicon and metals, lower against the gas than experiments do, and was off by 0.38 eV on average (76% of their mean size, or 3.7 decades in a rate at 250 °C), and rev-vdW-DF2 by 0.30 eV (59%). A second check judged r²SCAN+rVV10's mean errors by pass marks that we fixed beforehand. Its measurements are mostly of small molecules, and its desorptions mostly of weakly bound ones, near 200 K. The 55 free-energy barriers to desorption from metals were 22% off, mostly too high, which passes, but is no better than guessing one value for all (rev-vdW-DF2 was 30% off, mostly too low, and misses). Without Au and Ag r²SCAN+rVV10's error is 32%, which would miss. The 31 on bare oxides and graphite were 18% off, which passes (rev-vdW-DF2 was 29% off, and misses). The 20 prefactors of desorption were 1.5 decades off, mostly too high, which only just passes, but is no better than guessing one value for all. The 16 free-energy barriers to a first reaction on metals were 26% off, mostly too low, which misses (rev-vdW-DF2 was 26% off, mostly too low, and misses). The 14 free-energy barriers to a layer's decomposition on metals were 51% off, mostly too high, which misses, and is no better than guessing one value for all (rev-vdW-DF2 was 50% off, and misses). The worst was four times too high, in a perfect layer that left its fragments no free site, and 3 more layers gave no value. The 10 chances that a precursor reacts at a collision were 4.2 decades off, too high in 8, which misses, and is no better than guessing one value for all (rev-vdW-DF2 was 4.0 decades off, too high in 8, and misses). About half of those references are our estimates from the dose that saturates a face, whereas the calculation is for its best site. The 12 chances that H₂ or CH₄ reacts at a collision with a metal were 1.6 decades off, too high in 12, which passes (rev-vdW-DF2 was 1.0 decades off, too high in 10, and passes). The 43 full layers' densities were 27% off, which misses. On metals the outcome was right for 42 of 43 molecules that react on heating, and 18 of 27 that leave whole, which misses. Another 5 of its slowest cases hadn't ended. No rate was checked for a precursor of Mo, Ru or Hf, on a native oxide, or for any precursor on a layer.", "definitions": "Energies are electronic ones, in eV, with no zero-point term. A binding energy, a top and a reaction energy count from the surface and the molecule apart, and are negative where they lie lower. A reaction's top is its highest saddle, or what stands in for one, and its products may lie higher still. Its barrier is that top above the whole molecule's bound state, as it's given. No barrier was searched between that state and the gas or a path's start, so the desorption barrier is taken as the binding's size. A reaction's values are those of the site where its path was followed, and its product may lie lower at another. A table of the fastest reaction's rates takes each method's own fastest at each temperature. Where an earlier saddle is given, though, it does lie between the gas and the bound state, and the top is the highest after it. But on a layer each reaction's way in from the gas was followed too, and gives the top where it's the harder step. A layer's loss counts from the intact layer, with any co-reactant apart. It's that of one of the better-held molecules, so a weaker one may go sooner, and the last ones later. A method that has no value for it is given r²SCAN+rVV10's in the fates. Those and the uptakes are a freshly dosed layer's, before any co-reactant. A star marks what is bound to the surface, and ·H a molecule or ligand that has taken up a hydrogen.", "rates": {"about": "Rates are by transition-state theory, from each named method's energies on r²SCAN+rVV10's structures, with a value for each temperature. The spread is the range of the methods' logarithms. rev-vdW-DF2 and optB88-vdW are close kin, so their agreement shows little. Gases are ideal, with their translation, rigid rotation, symmetry number and spin. Calculated vibrations are r²SCAN+rVV10's harmonic ones, of the whole molecule and of the surface's light atoms that it engages. A small imaginary one counts as real, and any under 50 cm⁻¹ is raised to that. Vibrations from the clean face are r²SCAN+rVV10's harmonic ones for the same sort of state without the inhibitor, so they leave out any entropy that crowding takes. Estimated vibrations come from a rule of ours, which turns a gas's rigid motions into soft vibrations and is fitted to calculated ones, so their prefactors are only typical ones. On 919 calculated states, most of them outside that fit, it misses the free energy's thermal part by 12% on average (about 13-fold in a rate at 280 °C), and by far more with bulky ligands, so it's shifted to match a like calculated state where there is one. Every site is taken to cover 0.2 nm², to match the calculated one, to ignore its neighbours and to trap each molecule that strikes it while it's empty. Desorption follows from that by detailed balance. Where an earlier saddle lies between the gas and the bound molecule, desorption has to cross that too. “At once” marks a constant over kT/h, about 10¹³ s⁻¹, where this theory fails and no spread is given. A reaction's rate is how fast an unreacted site is converted for good, if that were its only reaction. A product can fall back until its by-product leaves, or until a further step uses it up, which is assumed to take a second. Only the time that a site spends unreacted is counted, so a rate can exceed that step's. A reaction with no barrier, whose product lies below the bound molecule, is taken straight from the gas, with no wait as that molecule, so its rate is an upper limit. A layer's group that leaves as a molecule counts as lost only once it's in the gas. An H atom that splits off an arriving molecule on a metal is assumed not to return. The rate includes the wait for a molecule, so it can't exceed the collisions, and methods that all reach that limit may still differ on the barrier. Tunnelling, other conformers and a weakly bound molecule's free gliding are left out, so the spread isn't the whole error. These are single steps on an ideal face, and not rates of growth.", "celsius": [250, 400, 550], "pressures_Pa": {"precursor": 10, "inhibitor": 100, "co-reactant": 100}}, "surfaces": {"Mo(110)": {"is": "bare Mo(110)", "work_function_eV": {"r²SCAN+rVV10": 4.74}}, "AlN": {"is": "AlN(0001), with NH₂ on three in four of the top Al atoms and NH₃ on the rest", "note": "The slab is undoped, so the field of the crystal's spontaneous polarisation isn't screened by carriers. Its lowest empty level lies at its back, which narrows its gap and can take an adsorbate's electron.", "slab's_band_edges_from_the_vacuum_eV": {"r²SCAN+rVV10": {"highest_filled": -5.23, "lowest_empty": -2.35}, "HSE06-D3(BJ)": {"highest_filled": -5.87, "lowest_empty": -2.41}}}}, "precursor_on_the_clean_surfaces": {"Mo(110)": {"cell": "1.12 nm², 64 atoms before the gas, 3×3 k-points and 510 eV", "doubts": ["Some of these results are doubtful; see the notes after them."], "whole_molecule": {"held_by": "4 bonds between its Mo and the face's Mo and 8 bonds between its Cl and the face's Mo", "shortest_distances_Å": {"its Mo to the face's Mo": 2.58, "its Cl to the face's Mo": 2.41}, "its_most_stretched_bond": "Mo–Cl, by 16%", "bader_charge_of_the_bound_molecule_e": -1.8, "binding_energy_eV": {"r²SCAN+rVV10": -6.78, "rev-vdW-DF2": -6.31, "optB88-vdW": -6.23, "spread": "0.55 eV (8%)"}, "vibrations": "calculated", "desorption": {"log10_prefactor_per_second_at_400_C": 17.4, "log10_rate_constant_per_second": {"r²SCAN+rVV10": [-46.6, -32.3, -23.3], "rev-vdW-DF2": [-42.0, -28.8, -20.4], "optB88-vdW": [-41.3, -28.2, -19.9], "spread": [5.3, 4.1, 3.4]}}}, "fastest_reaction_by_r²SCAN+rVV10_at_400_C": {"equation": "MoCl₅ → MoCl₄* + Cl*", "doubts": ["Some of these results are doubtful; see the notes after them."], "sort": "scission of its Mo–Cl bond", "bader_charge_of_the_gas's_atoms_at_its_end_e": -2.19, "reaction_energy_eV": {"r²SCAN+rVV10": -7.56, "rev-vdW-DF2": -6.98, "optB88-vdW": -6.85, "spread": "0.71 eV (9%)"}, "vibrations": "calculated", "notes_on_the_results": {"doubts": ["No barrier was found on the path to its product, so its rate is an upper limit."]}}, "notes_on_the_results": {"doubts": ["The search for poses also met a reacted state (MoCl₅ → MoCl₃* + Cl* + Cl*) at about -7.7 eV in r²SCAN+rVV10, below the bound molecule and every product on the surface that is given. No path to it is given, so the molecule may be held more firmly than these values and rates suggest."]}}, "AlN": {"cell": "1.00 nm², 144 atoms before the gas, 1×1 k-points and 510 eV", "doubts": ["Some of these results are doubtful; see the notes after them."], "whole_molecule": {"held_by": "1 bond between its Mo and the face's N and 9 hydrogen bonds between its Cl and the face's H", "shortest_distances_Å": {"its Mo to the face's N": 1.83, "its Cl to the face's H": 1.93}, "its_most_stretched_bond": "Mo–Cl, by 9%", "bader_charge_of_the_bound_molecule_e": -0.87, "binding_energy_eV": {"r²SCAN+rVV10": -1.38, "rev-vdW-DF2": -1.12, "optB88-vdW": -1.27, "HSE06-D3(BJ)": -1.76, "spread": "0.64 eV (46%)"}, "vibrations": "calculated"}, "fastest_reaction_by_r²SCAN+rVV10_at_400_C": {"equation": "N–H* + MoCl₅ → N–MoCl₄* + HCl", "doubts": ["Some of these results are doubtful; see the notes after them."], "sort": "exchange of its Cl with the face's N–H", "lengths_at_its_top_Å": {"N–H, parting": 1.05, "Mo–Cl, parting": 2.37, "Mo–N, forming": 1.94}, "reaction_energy_with_the_by_product_in_the_gas_eV": {"r²SCAN+rVV10": -1.78, "rev-vdW-DF2": -1.54, "optB88-vdW": -1.69, "HSE06-D3(BJ)": -2.24, "spread": "0.70 eV (39%)"}, "desorption_barrier_of_the_by_product_eV": {"r²SCAN+rVV10": 0.43, "rev-vdW-DF2": 0.4, "optB88-vdW": 0.47, "HSE06-D3(BJ)": 0.43, "spread": "0.07 eV (16%)"}, "vibrations": "calculated", "log10_prefactor_per_second_at_400_C": 13.7, "notes_on_the_results": {"doubts": ["Its path starts from a form in which a proton has moved. The one way there that DFT traced has a saddle above the rest of its path, at about -0.19 eV in r²SCAN+rVV10. The bound molecule lies behind that too, so it counts in the rate from the gas, but not in the barrier from there. Another way might be lower."]}}, "other_reactions": [{"equation": "MoCl₅ → MoCl₄(NH)* + Cl*, with what it took from the face in brackets", "doubts": ["Some of these results are doubtful; see the notes after them."], "r²SCAN+rVV10": {"reaction_energy_eV": -2.83}, "notes_on_the_results": {"doubts": ["Its reaction energy is that of a lower form of the product, to which no way was calculated."]}}], "notes_on_the_results": {"doubts": ["2 of the face's protons moved to, or well towards, another atom under the bound molecule. The binding includes that, and no barrier to it was searched for."]}}}, "inhibitor_on_the_clean_surfaces": {"Mo(110)": {"cell": "1.12 nm², 64 atoms before the gas, 3×3 k-points and 540 eV", "whole_molecule": {"held_by": "2 bonds between its O and the face's Mo", "shortest_distances_Å": {"its O to the face's Mo": 2.25}, "its_most_stretched_bond": "P–O, by 4%", "bader_charge_of_the_bound_molecule_e": -0.18, "binding_energy_eV": {"r²SCAN+rVV10": -2.02, "rev-vdW-DF2": -1.75, "optB88-vdW": -1.84, "spread": "0.27 eV (13%)"}, "vibrations": "calculated", "desorption": {"log10_prefactor_per_second_at_400_C": 18.7, "log10_rate_constant_per_second": {"r²SCAN+rVV10": [-0.3, 3.9, 6.6], "rev-vdW-DF2": [2.2, 5.9, 8.2], "optB88-vdW": [1.3, 5.2, 7.7], "spread": [2.5, 2.0, 1.6]}}}, "fastest_reaction_by_r²SCAN+rVV10_at_400_C": {"equation": "BuPO₃H₂ → O₂P(OH)Bu* + H*, by O–H scission", "doubts": ["Some of these results are doubtful; see the notes after them."], "sort": "scission of its O–H bond", "lengths_at_its_top_Å": {"O–H, parting": 1.22}, "bader_charge_of_the_gas's_atoms_at_its_end_e": -1.27, "reaction_energy_eV": {"r²SCAN+rVV10": -3.9, "rev-vdW-DF2": -3.47, "optB88-vdW": -3.57, "spread": "0.43 eV (11%)"}, "vibrations": "calculated", "log10_prefactor_per_second_at_400_C": 12.9, "notes_on_the_results": {"doubts": ["Its reaction energy is that of a lower form of the product, to which no way was calculated."]}}, "other_reactions": [{"equation": "BuPO₃H₂ → C₄H₁₀O₃P* + H*, by C–H scission", "doubts": ["Some of these results are doubtful; see the notes after them."], "r²SCAN+rVV10": {"reaction_energy_eV": -2.58}, "notes_on_the_results": {"doubts": ["Its reaction energy is that of a lower form of the product, to which no way was calculated."]}}, {"equation": "BuPO₃H₂ → PC₄H₁₁O₂* + O*", "doubts": ["Some of these results are doubtful; see the notes after them."], "r²SCAN+rVV10": {"reaction_energy_eV": -3.51}, "notes_on_the_results": {"doubts": ["Its reaction energy is that of a lower form of the product, to which no way was calculated."]}}]}, "AlN": {"cell": "1.00 nm², 144 atoms before the gas, 1×1 k-points and 540 eV", "whole_molecule": {"held_by": "2 hydrogen bonds between its H and the face's N and 2 hydrogen bonds between its O and the face's H", "shortest_distances_Å": {"its H to the face's N": 1.69, "its O to the face's H": 1.86}, "its_most_stretched_bond": "O–H, by 6%", "bader_charge_of_the_bound_molecule_e": -0.12, "binding_energy_eV": {"r²SCAN+rVV10": -1.08, "rev-vdW-DF2": -0.94, "optB88-vdW": -1.06, "HSE06-D3(BJ)": -1.07, "ωB97M-V": -1.01, "spread": "0.14 eV (13%)"}, "vibrations": "calculated", "desorption": {"log10_prefactor_per_second_at_400_C": 19.9, "log10_rate_constant_per_second": {"r²SCAN+rVV10": [10.3, 12.4, "at once"], "rev-vdW-DF2": [11.6, "at once", "at once"], "optB88-vdW": [10.5, 12.6, "at once"], "HSE06-D3(BJ)": [10.4, 12.5, "at once"], "ωB97M-V": [10.9, 12.9, "at once"], "spread": [1.3, null, null]}}}, "fastest_reaction_by_r²SCAN+rVV10_at_400_C": {"equation": "BuPO₃H₂ → PC₄H₁₀O₃* + H*", "doubts": ["Some of these results are doubtful; see the notes after them."], "sort": "a reaction in which its O–H bond parts", "bader_charge_of_the_gas's_atoms_at_its_end_e": -0.33, "reaction_energy_eV": {"r²SCAN+rVV10": -1.56, "rev-vdW-DF2": -1.42, "optB88-vdW": -1.62, "HSE06-D3(BJ)": -1.59, "ωB97M-V": -1.51, "spread": "0.20 eV (13%)"}, "vibrations": "calculated", "notes_on_the_results": {"doubts": ["No barrier was found on the path to its product. By r²SCAN+rVV10 at 400 °C its product mostly falls back, so its rate rests on the assumed further step, and would be higher if that is quicker.", "On its path the molecule comes near its periodic image, so the values include that contact."]}}, "other_reactions": [{"equation": "NH₂* + BuPO₃H₂ → O₂P(OH)Bu* + NH₃", "doubts": ["Some of these results are doubtful; see the notes after them."], "r²SCAN+rVV10": {"reaction_energy_with_the_by_product_in_the_gas_eV": -1.16}, "notes_on_the_results": {"doubts": ["Its saddle is that of one stage of the reaction, and wasn't joined to the reactants and the product, so a higher one may lie on the way."]}}]}}, "inhibitor_layers": {"Mo(110)": {"form": "a layer of PC₄H₁₀O₃ from BuPO₃H₂, held by O–Mo bonds (BuPO₃H₂ → PC₄H₁₀O₃* + ½ H₂)", "doubts": ["Some of these results are doubtful; see the notes after them."], "height_Å": 8.9, "bonds_to_the_face": {"O–Mo": {"for_each_molecule": 2.8, "mean_Å": 2.26}}, "share_of_the_face_hidden_from_above": 1.0, "widest_opening_from_above_Å": 0.0, "widest_opening_with_one_missing_Å": 0.2, "energy_of_adding_the_first_eV": {"r²SCAN+rVV10": -3.11, "rev-vdW-DF2": -2.81, "optB88-vdW": -2.94, "spread": "0.30 eV (10%)"}, "loss_by_heat": {"equation": "2 PC₄H₁₀O₃* → PC₄H₁₀O₂* + PC₄H₉O₃* + HO*", "doubts": ["An acid's layer on a metal may also decompose by C–H scission, which wasn't searched, and so may go far sooner than this.", "Some of these results are doubtful; see the notes after them."], "reaction_energy_eV": {"r²SCAN+rVV10": 0.24, "optB88-vdW": 0.3}, "vibrations": "calculated and estimated", "log10_rate_of_crossing_its_top_per_molecule_per_second": {"r²SCAN+rVV10": [-1.7, 1.7, 3.8], "rev-vdW-DF2": [-0.3, 2.8, 4.7], "optB88-vdW": [-2.1, 1.4]}, "notes_on_the_results": {"doubts": ["By r²SCAN+rVV10 at 400 °C its product mostly falls back, so its rate of crossing is an upper limit on its decomposing by this path.", "In 2 PC₄H₁₀O₃* → PC₄H₁₀O₂* + PC₄H₉O₃* + HO* nothing was followed to the gas. Its products lie where the path ended, which may be far above their lowest places. So the molecule may decompose nearly as fast as it crosses that top.", "No result was reached for P–C scission, which might be fast."]}}, "loss_by_H₂": {"equation": "C₄H₁₀O₃P* + H₂ → BuPO₃H₂ + H*", "doubts": ["Some of these results are doubtful; see the notes after them."], "reaction_energy_with_the_by_product_in_the_gas_eV": {"r²SCAN+rVV10": 1.15, "rev-vdW-DF2": 0.74, "optB88-vdW": 1.12, "spread": "0.41 eV (36%)"}, "vibrations": "calculated", "log10_rate_per_molecule_per_second": {"r²SCAN+rVV10": [-6.6, -4.2, -2.8], "rev-vdW-DF2": [-7.2, -4.7], "optB88-vdW": [-8.3, -5.5, -3.8]}, "notes_on_the_results": {"doubts": ["Another proposed path, which might be lower, came to nothing in DFT.", "A stretch of its way has no located saddle, and a higher one may lie there.", "This is of H₂'s binding. No bound state of the whole molecule was found.", "The layer is crowded, in that its weakest molecule gains 1.9 eV less than a lone one in r²SCAN+rVV10. Any one molecule's loss can relieve that, so a fast loss may only thin the layer."]}}, "notes_on_the_results": {"doubts": ["The program warned of the cell with 10 molecules (density in vacuum)."]}}, "AlN": {"form": "a layer of PC₄H₁₀O₃ and H from BuPO₃H₂ (BuPO₃H₂ → PC₄H₁₀O₃* + H*)", "molecules_in_the_cell": 4, "molecules_per_nm2": 4.0, "height_Å": 8.2, "hydrogen_bonds": {"the face's N–H to its O": {"for_each_molecule": 2.8, "mean_Å": 1.83}}, "share_of_the_face_hidden_from_above": 0.98, "widest_opening_from_above_Å": 0.9, "widest_opening_with_one_missing_Å": 3.4, "face's_protons_left_in_the_cell": {"N–H": 30}, "energy_of_adding_the_first_eV": {"r²SCAN+rVV10": -1.61, "rev-vdW-DF2": -1.46, "optB88-vdW": -1.66, "HSE06-D3(BJ)": -1.65, "ωB97M-V": -1.53, "spread": "0.20 eV (12%)"}, "notes_on_the_results": {"doubts": ["By r²SCAN+rVV10 this form wouldn't be taken up in 100 s at 100 Pa and then stay for a second, between 100 and 300 °C, so the layer may not form."]}}}, "precursor_on_a_full_layer": {"Mo(110)": {"note": "These take the layer as given, though r²SCAN+rVV10 doesn't show it to stay at 400 or 550 °C.", "cell": "1.54 nm², with 250 atoms in the slab and its layer, 2×2 k-points and a cutoff of 540 eV", "doubts": ["Some of these results are doubtful; see the notes after them."], "whole_molecule": {"held_by": "the charge that it has traded with the surface, with no bond or hydrogen bond, going by distances", "shortest_distances_Å": {"its Mo to an inhibitor's H": 2.77}, "height_of_its_Mo_above_the_undisturbed_layer's_highest_heavy_atom_Å": 2.9, "bader_charge_of_the_bound_molecule_e": -0.68, "binding_energy_eV": {"r²SCAN+rVV10": -1.65, "rev-vdW-DF2": -1.32, "optB88-vdW": -1.53, "spread": "0.33 eV (20%)"}, "vibrations": "estimated", "desorption": {"log10_prefactor_per_second_at_400_C": 16.8, "log10_rate_constant_per_second": {"r²SCAN+rVV10": [2.3, 5.6, 7.6], "rev-vdW-DF2": [5.5, 8.1, 9.6], "optB88-vdW": [3.5, 8.4]}}}, "notes_on_the_results": {"doubts": ["The bound precursor is partly or wholly an ion, with no bond to the face or the layer. Such ions repel, so this binding holds only for about one to a cell, and doesn't show that they would fill the sites. No hybrid checked that transfer of charge, which semilocal functionals tend to overstate."]}}, "AlN": "It wasn't calculated, since this layer isn't shown to stay at any of these temperatures, by any of the methods."}, "precursor_on_a_layer_with_one_molecule_missing": {"Mo(110)": {"note": "These take the layer as given, though r²SCAN+rVV10 doesn't show it to stay at 400 or 550 °C.", "cell": "1.54 nm², with 232 atoms in the slab and its layer, 2×2 k-points and a cutoff of 540 eV", "doubts": ["Some of these results are doubtful; see the notes after them."], "whole_molecule": {"held_by": "the charge that it has traded with the surface, with no bond or hydrogen bond, going by distances", "shortest_distances_Å": {"its Cl to an inhibitor's H": 2.63}, "height_of_its_Mo_above_the_undisturbed_layer's_highest_heavy_atom_Å": 1.6, "bader_charge_of_the_bound_molecule_e": -0.83, "binding_energy_eV": {"r²SCAN+rVV10": -2.31, "rev-vdW-DF2": -1.84, "optB88-vdW": -2.13, "spread": "0.47 eV (20%)"}, "vibrations": "estimated", "desorption": {"log10_prefactor_per_second_at_400_C": 16.8, "log10_rate_constant_per_second": {"r²SCAN+rVV10": [-4.1, 0.6], "rev-vdW-DF2": [0.5, 4.2], "optB88-vdW": [-2.3, 2.0, 4.7]}}}, "fastest_reaction_by_r²SCAN+rVV10_at_400_C": {"equation": "MoCl₅ → MoCl₄* + Cl*", "doubts": ["Some of these results are doubtful; see the notes after them."], "sort": "scission of its Mo–Cl bond", "lengths_at_its_top_Å": {"Mo–Cl, parting": 4.19}, "reaction_energy_eV": {"r²SCAN+rVV10": -2.17, "rev-vdW-DF2": -1.47, "optB88-vdW": -1.76, "spread": "0.70 eV (32%)"}, "vibrations": "from the clean face and estimated", "log10_prefactor_per_second_at_400_C": 12.0, "notes_on_the_results": {"doubts": ["By r²SCAN+rVV10 at 400 °C its product mostly falls back, so its rate rests on the assumed further step, and would be higher if that is quicker, as when its parts move apart on the metal or one of them desorbs.", "Its saddle wasn't followed down to the reactants and the products.", "Its product has a MoCl₄ with no bond to the face or the layer. Whether that would stay wasn't calculated.", "The search met a form of the layer that lies 0.32 eV below the one that it was given, and its energies count from that.", "The search moved inhibitors by up to 2.1 Å across the face, and the energies include that. No barrier to those moves was calculated, so the layer may block more than this shows."]}}, "note_on_the_rates": "They take the molecule to wait as the bound ion, whose coverage isn't known. An empty site's rate, which is an upper limit, has a log10 of 1.2 at 400 °C in r²SCAN+rVV10.", "notes_on_the_results": {"doubts": ["The bound precursor is partly or wholly an ion, with no bond to the face or the layer. Such ions repel, so this binding holds only for about one to a cell, and doesn't show that they would fill the sites. No hybrid checked that transfer of charge, which semilocal functionals tend to overstate.", "The search met a form of the layer that lies 0.32 eV below the one that it was given, and its energies count from that."]}}, "AlN": "It wasn't calculated, since this layer isn't shown to stay at any of these temperatures, by any of the methods."}, "comparison": {"about": "These are calculated steps on ideal slabs, and no forecast of whether or where a film grows, even where the methods agree. A rule that we built on such steps called 22 of 50 published cases of selective deposition rightly (44%), where always saying “no selectivity” gets 25. What follows comes from the same states as the rates above. The precursor's uptake is how often an empty site gains it for at least a second. Where the bound molecule stays that long, every collision is assumed to count, less any that a calculated saddle before that state turns back. Otherwise it's the collisions times the chance of its likeliest reaction that leaves its central atom there. It has a range where a product can fall back or carry that atom off, or where the whole molecule, if it ignored its neighbours, would fill most sites but leaves within a second, as the further step that uses that state up takes a second or no time. Where r²SCAN+rVV10 has a by-product leave within that second, its calculated exit is the further step, and gives no range. By our own criterion the inhibitor stays where a lone molecule takes the layer's form within 100 s at 100 Pa, and then can't return to the gas within a second. A form that loses an H to a metal, or an acidic one to a bare metallic nitride's N or a metal's adsorbed O (whose hop to the metal is assumed), stays instead unless it's over 0.2 eV uphill in free energy, with that H adsorbed or gone as H₂ at 0.1 Pa, and always where we lack the H's energy. The layer is then taken to be complete, unless heat removes one of its molecules, or takes one over the top of a scission on a metal (other than a β hydrogen's), within a second, which may only thin it, and the precursor then has no rate. Nor has it where a form that wouldn't last crosses such a top, or loses one of two fragments other than H, sooner than it returns to the gas. Otherwise, where no form stays the surface is taken to be clean, though a few molecules may still break there, and where only another form does, whose layer wasn't calculated, the precursor has no rate. A layer is full by our own cut-off on what a further molecule gains, and a missing molecule's site is as it was before the inhibitor came. Further bonds, cross-links and reactions of a molecule's leftover ligands are left out, and only a few sorts of loss were searched. A form that has given off a by-product is assumed not to return, though on a hydroxylated oxide it might, by taking a neighbouring OH's proton.", "the_inhibitor's_fate": {"Mo(110)": {"note": "These leave out a possible way of decomposing, which wasn't searched.", "r²SCAN+rVV10": ["stays", "thins or decomposes", "thins or decomposes"], "rev-vdW-DF2": ["stays but may not fill its layer", "thins or decomposes", "thins or decomposes"], "optB88-vdW": ["stays", "thins or decomposes", "thins or decomposes"]}, "AlN": {"r²SCAN+rVV10": ["doesn't stay", "doesn't stay", "doesn't stay"], "rev-vdW-DF2": ["doesn't stay", "doesn't stay", "doesn't stay"], "optB88-vdW": ["doesn't stay", "doesn't stay", "doesn't stay"], "HSE06-D3(BJ)": ["doesn't stay", "doesn't stay", "doesn't stay"], "ωB97M-V": ["doesn't stay", "doesn't stay", "doesn't stay"]}}, "log10_of_the_precursor's_uptake_on_Mo(110)_over_that_on_AlN": {"without the inhibitor": {"r²SCAN+rVV10": [3.8], "rev-vdW-DF2": [4.6, 4.7, 4.7], "optB88-vdW": [2.9, 3.4]}}, "at_400_C": {"the inhibitor": "By r²SCAN+rVV10, on Mo(110) the inhibitor thins or decomposes, and on AlN it doesn't stay. On Mo(110) heat breaks up a better-held molecule of the layer in very roughly 10^-2 s (2 PC₄H₁₀O₃* → PC₄H₁₀O₂* + PC₄H₉O₃* + HO*, +0.2 eV), though its fragments may rejoin. What that leaves can differ from the calculated gap.", "without the inhibitor": "By r²SCAN+rVV10, on Mo(110) the precursor binds by 6.8 eV and stays, and is assumed to be taken up at every collision, which is an upper limit, as any barrier on its way in is left out. On AlN the precursor is taken up by reacting (N–H* + MoCl₅ → N–MoCl₄* + HCl), at about 10^1 s⁻¹. On AlN that reaction may have an easier way than the one that is given, so the rate may be too low. Its calculated uptake is at least tenfold faster on Mo(110) by all 3 methods. It's over 1 s⁻¹ on both by r²SCAN+rVV10 and optB88-vdW."}}, "run_times": {"about": "Measured hours of all the calculations that this pair draws on, most of which other records share. A card is a GPU.", "programs": ["dft", "dft", "PET-MAD-S 1.6.0", "dft-python", "simple-dftd3 1.7"], "r²SCAN+rVV10": {"core_hours": 2659.72, "card_hours": 0.6}, "rev-vdW-DF2": {"core_hours": 238.93}, "optB88-vdW": {"core_hours": 271.35}, "HSE06-D3(BJ)": {"core_hours": 1.9, "card_hours": 0.12}, "ωB97M-V": {"core_hours": 0.09, "card_hours": 0.11}, "searches, and other runs": {"core_hours": 929.29, "card_hours": 0.27}}}